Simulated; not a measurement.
{"series": "on several surfaces: Mg(EtCp)₂ binds at X–H and loses EtCp as EtCpH", "what_changes": "the surface", "about": "These values are gathered from the members' own records, and the series may have further members that aren't given here. A pair of members is compared in the methods that have both. The methods disagree on it if two put it in opposite orders, each by more than any stated margin, and it's otherwise too close to tell if one is within that margin. Signs are counted likewise. A percentage is null where the mean size is within the margin. Agreement between methods doesn't show that they're right.", "quantities": [{"quantity": "the barrier from the lowest earlier minimum on the surface to the saddle, in eV", "methods_and_checks": [{"for": ["Si(100)-(2×1), with one H on each dimer atom"], "about": "Plane-wave PAW DFT on slabs in VASP 6.6.1, with no zero-point terms. A learned potential proposed the structures, r²SCAN+rVV10 converged them, and any other method is a single point on those. This sort of step hasn't been checked against measurements. Where 17 of our saddles' energies from the gas were set against experiments, mostly for small molecules on silicon and metals, r²SCAN+rVV10 was off by 0.38 eV on average (70% of their mean size), and too low in 16. On the same structures the error was 0.30 eV (55%) in rev-vdW-DF2, 0.28 eV (51%) in RPBE. These checks, and any counts of repeated searches, are from calculations in our DFT code, another code. On our DFT code's structures for 81 cases, VASP's barriers and energies differed from that code's by a mean 0.016 eV in r²SCAN+rVV10 (1.4% of their mean size), by 0.009 eV or less in HSE06-D3(BJ) and RPBE (under 1%), and by 0.031 eV in rev-vdW-DF2 (3%). In the 38 quickest of 64 cases that were repeated whole, r²SCAN+rVV10's values differed by a median 0.013 eV (1%). But three of those searches ended with another path or site, and had values up to fourfold, or 1.5 eV, apart. RPBE has no dispersion term, so can put a state that dispersion binds, as it does a large adsorbed molecule, far too high. The methods' agreement is therefore also counted without it. A value “on a cluster” is a hybrid's on the slab, corrected to the named method on a cluster that is cut from it, and so isn't independent of that hybrid's."}, {"for": ["hydroxylated MgO(111), with 13.1 bridging OH per nm²", "hydroxylated α-Al₂O₃(0001), with 15.3 bridging OH per nm²"], "about": "Plane-wave PAW DFT on slabs in VASP 6.6.1, with no zero-point terms. A learned potential proposed the structures, r²SCAN+rVV10 converged them, and any other method is a single point on those. This sort of step missed our check against measurements. Against 4 measured apparent activation energies, of silanes with silica's OH and of water with Al–CH₃, with zero-point terms added, r²SCAN+rVV10 was off by 0.27 eV on average (31% of their mean size), and too low in 2. On the same structures the error was 0.26 eV (30%) in HSE06-D3(BJ), 0.28 eV (33%) in rev-vdW-DF2, 0.48 eV (56%) in RPBE. Of 5 differences over 0.3 eV between those cases, r²SCAN+rVV10 had the right sign in 3, and was off by 0.45 eV (55%) on average. One reference was measured in supercritical CO₂, and one is our slope through two measured rates. No barrier of a metal precursor, or on a nitride, was checked. As a rough test of energies, one molecule's ligand exchanges in r²SCAN+rVV10 released this share of a whole cycle's measured heat, which includes the film's condensation: 72% for Al₂O₃. These checks, and any counts of repeated searches, are from calculations in our DFT code, another code. On our DFT code's structures for 81 cases, VASP's barriers and energies differed from that code's by a mean 0.016 eV in r²SCAN+rVV10 (1.4% of their mean size), by 0.009 eV or less in HSE06-D3(BJ) and RPBE (under 1%), and by 0.031 eV in rev-vdW-DF2 (3%). In the 38 quickest of 64 cases that were repeated whole, r²SCAN+rVV10's values differed by a median 0.013 eV (1%). But three of those searches ended with another path or site, and had values up to fourfold, or 1.5 eV, apart. RPBE has no dispersion term, so can put a state that dispersion binds, as it does a large adsorbed molecule, far too high. The methods' agreement is therefore also counted without it."}, {"for": ["α-cristobalite SiO₂(101) with 4.9 single silanols per nm²", "β-Si₃N₄(0001) with 6.0 NH₂ and 6.0 NH per nm²"], "about": "Plane-wave PAW DFT on slabs in VASP 6.6.1, with no zero-point terms. A learned potential proposed the structures, r²SCAN+rVV10 converged them, and any other method is a single point on those. This sort of step missed our check against measurements. Against 4 measured apparent activation energies, of silanes with silica's OH and of water with Al–CH₃, with zero-point terms added, r²SCAN+rVV10 was off by 0.27 eV on average (31% of their mean size), and too low in 2. On the same structures the error was 0.26 eV (30%) in HSE06-D3(BJ), 0.28 eV (33%) in rev-vdW-DF2, 0.48 eV (56%) in RPBE. Of 5 differences over 0.3 eV between those cases, r²SCAN+rVV10 had the right sign in 3, and was off by 0.45 eV (55%) on average. One reference was measured in supercritical CO₂, and one is our slope through two measured rates. No barrier of a metal precursor, or on a nitride, was checked. As a rough test of energies, one molecule's ligand exchanges in r²SCAN+rVV10 released this share of a whole cycle's measured heat, which includes the film's condensation: 72% for Al₂O₃. These checks, and any counts of repeated searches, are from calculations in our DFT code, another code. On our DFT code's structures for 81 cases, VASP's barriers and energies differed from that code's by a mean 0.016 eV in r²SCAN+rVV10 (1.4% of their mean size), by 0.009 eV or less in HSE06-D3(BJ) and RPBE (under 1%), and by 0.031 eV in rev-vdW-DF2 (3%). In the 38 quickest of 64 cases that were repeated whole, r²SCAN+rVV10's values differed by a median 0.013 eV (1%). But three of those searches ended with another path or site, and had values up to fourfold, or 1.5 eV, apart. RPBE has no dispersion term, so can put a state that dispersion binds, as it does a large adsorbed molecule, far too high. The methods' agreement is therefore also counted without it. A value “on a cluster” is a hybrid's on the slab, corrected to the named method on a cluster that is cut from it, and so isn't independent of that hybrid's."}], "members": [{"member": "Si(100)-(2×1), with one H on each dimer atom", "r²SCAN+rVV10": 1.31, "HSE06-D3(BJ)": 1.26, "rev-vdW-DF2": 1.2, "RPBE": 1.6, "ωB97M-V on a cluster": 1.59}, {"member": "hydroxylated MgO(111), with 13.1 bridging OH per nm²", "note": "Its value was withheld."}, {"member": "hydroxylated α-Al₂O₃(0001), with 15.3 bridging OH per nm²", "r²SCAN+rVV10": 0.94, "HSE06-D3(BJ)": 0.98, "rev-vdW-DF2": 0.89, "RPBE": 1.17}, {"member": "α-cristobalite SiO₂(101) with 4.9 single silanols per nm²", "note": "Its own record lists a doubt. Its largest rise ends at a product far above its lowest.", "r²SCAN+rVV10": 0.23, "HSE06-D3(BJ)": 0.31, "rev-vdW-DF2": 0.2, "RPBE": 0.58, "ωB97M-V on a cluster": 0.37}, {"member": "β-Si₃N₄(0001) with 6.0 NH₂ and 6.0 NH per nm²", "note": "Its own record lists a doubt.", "r²SCAN+rVV10": 1.25, "HSE06-D3(BJ)": 1.36, "rev-vdW-DF2": 1.2, "RPBE": 1.48, "ωB97M-V on a cluster": 1.43}], "agreement": {"margin": 0.03, "all methods but RPBE and ωB97M-V on a cluster": {"on_each_member's_sign": {"agree": 4, "disagree": 0}, "on_each_pair's_order": {"agree": 5, "disagree": 1}}, "all methods": {"on_each_member's_sign": {"agree": 4, "disagree": 0}, "on_each_pair's_order": {"agree": 5, "disagree": 1}}, "HSE06-D3(BJ) against r²SCAN+rVV10": {"on_each_member's_sign": {"agree": 4, "disagree": 0}, "on_each_pair's_order": {"agree": 5, "disagree": 1}, "mean_difference": 0.045, "mean_absolute_difference_as_percent_of_the_mean_size": 7.5, "mean_absolute_difference_in_changes_between_members_as_percent_of_their_mean_size": 14.6}, "rev-vdW-DF2 against r²SCAN+rVV10": {"on_each_member's_sign": {"agree": 4, "disagree": 0}, "on_each_pair's_order": {"agree": 5, "disagree": 0, "too_close_to_tell": 1}, "mean_difference": -0.06, "mean_absolute_difference_as_percent_of_the_mean_size": 6.4, "mean_absolute_difference_in_changes_between_members_as_percent_of_their_mean_size": 6.8}, "RPBE against r²SCAN+rVV10": {"on_each_member's_sign": {"agree": 4, "disagree": 0}, "on_each_pair's_order": {"agree": 6, "disagree": 0}, "mean_difference": 0.275, "mean_absolute_difference_as_percent_of_the_mean_size": 29.5, "mean_absolute_difference_in_changes_between_members_as_percent_of_their_mean_size": 11.8}, "ωB97M-V on a cluster against r²SCAN+rVV10": {"on_each_member's_sign": {"agree": 3, "disagree": 0}, "on_each_pair's_order": {"agree": 3, "disagree": 0}, "mean_difference": 0.2, "mean_absolute_difference_as_percent_of_the_mean_size": 21.5, "mean_absolute_difference_in_changes_between_members_as_percent_of_their_mean_size": 13.0}}}, {"quantity": "the largest rise on the whole way from the reactants to the products, any desorption included, in eV", "methods_and_checks": [{"for": ["Si(100)-(2×1), with one H on each dimer atom"], "about": "Plane-wave PAW DFT on slabs in VASP 6.6.1, with no zero-point terms. A learned potential proposed the structures, r²SCAN+rVV10 converged them, and any other method is a single point on those. This sort of step hasn't been checked against measurements. Where 17 of our saddles' energies from the gas were set against experiments, mostly for small molecules on silicon and metals, r²SCAN+rVV10 was off by 0.38 eV on average (70% of their mean size), and too low in 16. On the same structures the error was 0.30 eV (55%) in rev-vdW-DF2, 0.28 eV (51%) in RPBE. These checks, and any counts of repeated searches, are from calculations in our DFT code, another code. On our DFT code's structures for 81 cases, VASP's barriers and energies differed from that code's by a mean 0.016 eV in r²SCAN+rVV10 (1.4% of their mean size), by 0.009 eV or less in HSE06-D3(BJ) and RPBE (under 1%), and by 0.031 eV in rev-vdW-DF2 (3%). In the 38 quickest of 64 cases that were repeated whole, r²SCAN+rVV10's values differed by a median 0.013 eV (1%). But three of those searches ended with another path or site, and had values up to fourfold, or 1.5 eV, apart. RPBE has no dispersion term, so can put a state that dispersion binds, as it does a large adsorbed molecule, far too high. The methods' agreement is therefore also counted without it. A value “on a cluster” is a hybrid's on the slab, corrected to the named method on a cluster that is cut from it, and so isn't independent of that hybrid's."}, {"for": ["hydroxylated MgO(111), with 13.1 bridging OH per nm²", "hydroxylated α-Al₂O₃(0001), with 15.3 bridging OH per nm²"], "about": "Plane-wave PAW DFT on slabs in VASP 6.6.1, with no zero-point terms. A learned potential proposed the structures, r²SCAN+rVV10 converged them, and any other method is a single point on those. This sort of step missed our check against measurements. Against 4 measured apparent activation energies, of silanes with silica's OH and of water with Al–CH₃, with zero-point terms added, r²SCAN+rVV10 was off by 0.27 eV on average (31% of their mean size), and too low in 2. On the same structures the error was 0.26 eV (30%) in HSE06-D3(BJ), 0.28 eV (33%) in rev-vdW-DF2, 0.48 eV (56%) in RPBE. Of 5 differences over 0.3 eV between those cases, r²SCAN+rVV10 had the right sign in 3, and was off by 0.45 eV (55%) on average. One reference was measured in supercritical CO₂, and one is our slope through two measured rates. No barrier of a metal precursor, or on a nitride, was checked. As a rough test of energies, one molecule's ligand exchanges in r²SCAN+rVV10 released this share of a whole cycle's measured heat, which includes the film's condensation: 72% for Al₂O₃. These checks, and any counts of repeated searches, are from calculations in our DFT code, another code. On our DFT code's structures for 81 cases, VASP's barriers and energies differed from that code's by a mean 0.016 eV in r²SCAN+rVV10 (1.4% of their mean size), by 0.009 eV or less in HSE06-D3(BJ) and RPBE (under 1%), and by 0.031 eV in rev-vdW-DF2 (3%). In the 38 quickest of 64 cases that were repeated whole, r²SCAN+rVV10's values differed by a median 0.013 eV (1%). But three of those searches ended with another path or site, and had values up to fourfold, or 1.5 eV, apart. RPBE has no dispersion term, so can put a state that dispersion binds, as it does a large adsorbed molecule, far too high. The methods' agreement is therefore also counted without it."}, {"for": ["α-cristobalite SiO₂(101) with 4.9 single silanols per nm²", "β-Si₃N₄(0001) with 6.0 NH₂ and 6.0 NH per nm²"], "about": "Plane-wave PAW DFT on slabs in VASP 6.6.1, with no zero-point terms. A learned potential proposed the structures, r²SCAN+rVV10 converged them, and any other method is a single point on those. This sort of step missed our check against measurements. Against 4 measured apparent activation energies, of silanes with silica's OH and of water with Al–CH₃, with zero-point terms added, r²SCAN+rVV10 was off by 0.27 eV on average (31% of their mean size), and too low in 2. On the same structures the error was 0.26 eV (30%) in HSE06-D3(BJ), 0.28 eV (33%) in rev-vdW-DF2, 0.48 eV (56%) in RPBE. Of 5 differences over 0.3 eV between those cases, r²SCAN+rVV10 had the right sign in 3, and was off by 0.45 eV (55%) on average. One reference was measured in supercritical CO₂, and one is our slope through two measured rates. No barrier of a metal precursor, or on a nitride, was checked. As a rough test of energies, one molecule's ligand exchanges in r²SCAN+rVV10 released this share of a whole cycle's measured heat, which includes the film's condensation: 72% for Al₂O₃. These checks, and any counts of repeated searches, are from calculations in our DFT code, another code. On our DFT code's structures for 81 cases, VASP's barriers and energies differed from that code's by a mean 0.016 eV in r²SCAN+rVV10 (1.4% of their mean size), by 0.009 eV or less in HSE06-D3(BJ) and RPBE (under 1%), and by 0.031 eV in rev-vdW-DF2 (3%). In the 38 quickest of 64 cases that were repeated whole, r²SCAN+rVV10's values differed by a median 0.013 eV (1%). But three of those searches ended with another path or site, and had values up to fourfold, or 1.5 eV, apart. RPBE has no dispersion term, so can put a state that dispersion binds, as it does a large adsorbed molecule, far too high. The methods' agreement is therefore also counted without it. A value “on a cluster” is a hybrid's on the slab, corrected to the named method on a cluster that is cut from it, and so isn't independent of that hybrid's."}], "members": [{"member": "Si(100)-(2×1), with one H on each dimer atom", "r²SCAN+rVV10": 1.31, "HSE06-D3(BJ)": 1.26, "rev-vdW-DF2": 1.2, "RPBE": 2.09, "ωB97M-V on a cluster": 1.59}, {"member": "hydroxylated MgO(111), with 13.1 bridging OH per nm²", "note": "Its value was withheld."}, {"member": "hydroxylated α-Al₂O₃(0001), with 15.3 bridging OH per nm²", "r²SCAN+rVV10": 0.94, "HSE06-D3(BJ)": 0.98, "rev-vdW-DF2": 0.89, "RPBE": 1.56}, {"member": "α-cristobalite SiO₂(101) with 4.9 single silanols per nm²", "note": "Its own record lists a doubt. Its largest rise ends at a product far above its lowest.", "r²SCAN+rVV10": 1.19, "HSE06-D3(BJ)": 1.1, "rev-vdW-DF2": 1.05, "RPBE": 0.85, "ωB97M-V on a cluster": 1.13}, {"member": "β-Si₃N₄(0001) with 6.0 NH₂ and 6.0 NH per nm²", "note": "Its own record lists a doubt.", "r²SCAN+rVV10": 1.25, "HSE06-D3(BJ)": 1.36, "rev-vdW-DF2": 1.2, "RPBE": 2.17, "ωB97M-V on a cluster": 1.43}], "agreement": {"margin": 0.03, "all methods but RPBE and ωB97M-V on a cluster": {"on_each_member's_sign": {"agree": 4, "disagree": 0}, "on_each_pair's_order": {"agree": 5, "disagree": 1}}, "all methods": {"on_each_member's_sign": {"agree": 4, "disagree": 0}, "on_each_pair's_order": {"agree": 4, "disagree": 2}}, "HSE06-D3(BJ) against r²SCAN+rVV10": {"on_each_member's_sign": {"agree": 4, "disagree": 0}, "on_each_pair's_order": {"agree": 5, "disagree": 1}, "mean_difference": 0.0025, "mean_absolute_difference_as_percent_of_the_mean_size": 6.2, "mean_absolute_difference_in_changes_between_members_as_percent_of_their_mean_size": 59.0}, "rev-vdW-DF2 against r²SCAN+rVV10": {"on_each_member's_sign": {"agree": 4, "disagree": 0}, "on_each_pair's_order": {"agree": 5, "disagree": 0, "too_close_to_tell": 1}, "mean_difference": -0.0875, "mean_absolute_difference_as_percent_of_the_mean_size": 7.5, "mean_absolute_difference_in_changes_between_members_as_percent_of_their_mean_size": 28.2}, "RPBE against r²SCAN+rVV10": {"on_each_member's_sign": {"agree": 4, "disagree": 0}, "on_each_pair's_order": {"agree": 4, "disagree": 2}, "mean_difference": 0.495, "mean_absolute_difference_as_percent_of_the_mean_size": 56.7, "mean_absolute_difference_in_changes_between_members_as_percent_of_their_mean_size": 336.8}, "ωB97M-V on a cluster against r²SCAN+rVV10": {"on_each_member's_sign": {"agree": 3, "disagree": 0}, "on_each_pair's_order": {"agree": 3, "disagree": 0}, "mean_difference": 0.133, "mean_absolute_difference_as_percent_of_the_mean_size": 13.9, "mean_absolute_difference_in_changes_between_members_as_percent_of_their_mean_size": 283.3}}}, {"quantity": "the saddle's energy from the gas, in eV", "methods_and_checks": [{"for": ["Si(100)-(2×1), with one H on each dimer atom"], "about": "Plane-wave PAW DFT on slabs in VASP 6.6.1, with no zero-point terms. A learned potential proposed the structures, r²SCAN+rVV10 converged them, and any other method is a single point on those. This sort of step hasn't been checked against measurements. Where 17 of our saddles' energies from the gas were set against experiments, mostly for small molecules on silicon and metals, r²SCAN+rVV10 was off by 0.38 eV on average (70% of their mean size), and too low in 16. On the same structures the error was 0.30 eV (55%) in rev-vdW-DF2, 0.28 eV (51%) in RPBE. These checks, and any counts of repeated searches, are from calculations in our DFT code, another code. On our DFT code's structures for 81 cases, VASP's barriers and energies differed from that code's by a mean 0.016 eV in r²SCAN+rVV10 (1.4% of their mean size), by 0.009 eV or less in HSE06-D3(BJ) and RPBE (under 1%), and by 0.031 eV in rev-vdW-DF2 (3%). In the 38 quickest of 64 cases that were repeated whole, r²SCAN+rVV10's values differed by a median 0.013 eV (1%). But three of those searches ended with another path or site, and had values up to fourfold, or 1.5 eV, apart. RPBE has no dispersion term, so can put a state that dispersion binds, as it does a large adsorbed molecule, far too high. The methods' agreement is therefore also counted without it. A value “on a cluster” is a hybrid's on the slab, corrected to the named method on a cluster that is cut from it, and so isn't independent of that hybrid's."}, {"for": ["hydroxylated MgO(111), with 13.1 bridging OH per nm²", "hydroxylated α-Al₂O₃(0001), with 15.3 bridging OH per nm²"], "about": "Plane-wave PAW DFT on slabs in VASP 6.6.1, with no zero-point terms. A learned potential proposed the structures, r²SCAN+rVV10 converged them, and any other method is a single point on those. This sort of step missed our check against measurements. Against 4 measured apparent activation energies, of silanes with silica's OH and of water with Al–CH₃, with zero-point terms added, r²SCAN+rVV10 was off by 0.27 eV on average (31% of their mean size), and too low in 2. On the same structures the error was 0.26 eV (30%) in HSE06-D3(BJ), 0.28 eV (33%) in rev-vdW-DF2, 0.48 eV (56%) in RPBE. Of 5 differences over 0.3 eV between those cases, r²SCAN+rVV10 had the right sign in 3, and was off by 0.45 eV (55%) on average. One reference was measured in supercritical CO₂, and one is our slope through two measured rates. No barrier of a metal precursor, or on a nitride, was checked. As a rough test of energies, one molecule's ligand exchanges in r²SCAN+rVV10 released this share of a whole cycle's measured heat, which includes the film's condensation: 72% for Al₂O₃. These checks, and any counts of repeated searches, are from calculations in our DFT code, another code. On our DFT code's structures for 81 cases, VASP's barriers and energies differed from that code's by a mean 0.016 eV in r²SCAN+rVV10 (1.4% of their mean size), by 0.009 eV or less in HSE06-D3(BJ) and RPBE (under 1%), and by 0.031 eV in rev-vdW-DF2 (3%). In the 38 quickest of 64 cases that were repeated whole, r²SCAN+rVV10's values differed by a median 0.013 eV (1%). But three of those searches ended with another path or site, and had values up to fourfold, or 1.5 eV, apart. RPBE has no dispersion term, so can put a state that dispersion binds, as it does a large adsorbed molecule, far too high. The methods' agreement is therefore also counted without it."}, {"for": ["α-cristobalite SiO₂(101) with 4.9 single silanols per nm²", "β-Si₃N₄(0001) with 6.0 NH₂ and 6.0 NH per nm²"], "about": "Plane-wave PAW DFT on slabs in VASP 6.6.1, with no zero-point terms. A learned potential proposed the structures, r²SCAN+rVV10 converged them, and any other method is a single point on those. This sort of step missed our check against measurements. Against 4 measured apparent activation energies, of silanes with silica's OH and of water with Al–CH₃, with zero-point terms added, r²SCAN+rVV10 was off by 0.27 eV on average (31% of their mean size), and too low in 2. On the same structures the error was 0.26 eV (30%) in HSE06-D3(BJ), 0.28 eV (33%) in rev-vdW-DF2, 0.48 eV (56%) in RPBE. Of 5 differences over 0.3 eV between those cases, r²SCAN+rVV10 had the right sign in 3, and was off by 0.45 eV (55%) on average. One reference was measured in supercritical CO₂, and one is our slope through two measured rates. No barrier of a metal precursor, or on a nitride, was checked. As a rough test of energies, one molecule's ligand exchanges in r²SCAN+rVV10 released this share of a whole cycle's measured heat, which includes the film's condensation: 72% for Al₂O₃. These checks, and any counts of repeated searches, are from calculations in our DFT code, another code. On our DFT code's structures for 81 cases, VASP's barriers and energies differed from that code's by a mean 0.016 eV in r²SCAN+rVV10 (1.4% of their mean size), by 0.009 eV or less in HSE06-D3(BJ) and RPBE (under 1%), and by 0.031 eV in rev-vdW-DF2 (3%). In the 38 quickest of 64 cases that were repeated whole, r²SCAN+rVV10's values differed by a median 0.013 eV (1%). But three of those searches ended with another path or site, and had values up to fourfold, or 1.5 eV, apart. RPBE has no dispersion term, so can put a state that dispersion binds, as it does a large adsorbed molecule, far too high. The methods' agreement is therefore also counted without it. A value “on a cluster” is a hybrid's on the slab, corrected to the named method on a cluster that is cut from it, and so isn't independent of that hybrid's."}], "members": [{"member": "Si(100)-(2×1), with one H on each dimer atom", "r²SCAN+rVV10": 0.6, "HSE06-D3(BJ)": 0.41, "rev-vdW-DF2": 0.46, "RPBE": 2.09, "ωB97M-V on a cluster": 0.77}, {"member": "hydroxylated MgO(111), with 13.1 bridging OH per nm²", "note": "Its own record lists a doubt. Its saddle is very loose, or another motion's.", "r²SCAN+rVV10": -0.51, "HSE06-D3(BJ)": -0.8, "rev-vdW-DF2": -0.39, "RPBE": 1.65}, {"member": "hydroxylated α-Al₂O₃(0001), with 15.3 bridging OH per nm²", "r²SCAN+rVV10": -0.62, "HSE06-D3(BJ)": -0.77, "rev-vdW-DF2": -0.51, "RPBE": 1.56}, {"member": "α-cristobalite SiO₂(101) with 4.9 single silanols per nm²", "note": "Its own record lists a doubt. Its largest rise ends at a product far above its lowest.", "r²SCAN+rVV10": -0.7, "HSE06-D3(BJ)": -0.79, "rev-vdW-DF2": -0.58, "RPBE": 0.85, "ωB97M-V on a cluster": -0.7}, {"member": "β-Si₃N₄(0001) with 6.0 NH₂ and 6.0 NH per nm²", "note": "Its own record lists a doubt.", "r²SCAN+rVV10": 0.43, "HSE06-D3(BJ)": 0.43, "rev-vdW-DF2": 0.49, "RPBE": 2.17, "ωB97M-V on a cluster": 0.55}], "agreement": {"margin": 0.03, "all methods but RPBE and ωB97M-V on a cluster": {"on_each_member's_sign": {"agree": 5, "disagree": 0}, "on_each_pair's_order": {"agree": 6, "disagree": 0, "too_close_to_tell": 4}}, "all methods": {"on_each_member's_sign": {"agree": 2, "disagree": 3}, "on_each_pair's_order": {"agree": 6, "disagree": 1, "too_close_to_tell": 3}}, "HSE06-D3(BJ) against r²SCAN+rVV10": {"on_each_member's_sign": {"agree": 5, "disagree": 0}, "on_each_pair's_order": {"agree": 6, "disagree": 0, "too_close_to_tell": 4}, "mean_difference": -0.144, "mean_absolute_difference_as_percent_of_the_mean_size": 25.2, "mean_absolute_difference_in_changes_between_members_as_percent_of_their_mean_size": 18.6}, "rev-vdW-DF2 against r²SCAN+rVV10": {"on_each_member's_sign": {"agree": 5, "disagree": 0}, "on_each_pair's_order": {"agree": 9, "disagree": 0, "too_close_to_tell": 1}, "mean_difference": 0.054, "mean_absolute_difference_as_percent_of_the_mean_size": 19.2, "mean_absolute_difference_in_changes_between_members_as_percent_of_their_mean_size": 15.9}, "RPBE against r²SCAN+rVV10": {"on_each_member's_sign": {"agree": 2, "disagree": 3}, "on_each_pair's_order": {"agree": 9, "disagree": 1}, "mean_difference": 1.82, "mean_absolute_difference_as_percent_of_the_mean_size": 318.9, "mean_absolute_difference_in_changes_between_members_as_percent_of_their_mean_size": 54.5}, "ωB97M-V on a cluster against r²SCAN+rVV10": {"on_each_member's_sign": {"agree": 3, "disagree": 0}, "on_each_pair's_order": {"agree": 3, "disagree": 0}, "mean_difference": 0.0967, "mean_absolute_difference_as_percent_of_the_mean_size": 16.8, "mean_absolute_difference_in_changes_between_members_as_percent_of_their_mean_size": 13.1}}}, {"quantity": "the adsorption energy, in eV", "methods_and_checks": [{"for": ["Si(100)-(2×1), with one H on each dimer atom"], "about": "Plane-wave PAW DFT on slabs in VASP 6.6.1, with no zero-point terms. A learned potential proposed the structures, r²SCAN+rVV10 converged them, and any other method is a single point on those. This sort of step hasn't been checked against measurements. Where 17 of our saddles' energies from the gas were set against experiments, mostly for small molecules on silicon and metals, r²SCAN+rVV10 was off by 0.38 eV on average (70% of their mean size), and too low in 16. On the same structures the error was 0.30 eV (55%) in rev-vdW-DF2, 0.28 eV (51%) in RPBE. These checks, and any counts of repeated searches, are from calculations in our DFT code, another code. On our DFT code's structures for 81 cases, VASP's barriers and energies differed from that code's by a mean 0.016 eV in r²SCAN+rVV10 (1.4% of their mean size), by 0.009 eV or less in HSE06-D3(BJ) and RPBE (under 1%), and by 0.031 eV in rev-vdW-DF2 (3%). In the 38 quickest of 64 cases that were repeated whole, r²SCAN+rVV10's values differed by a median 0.013 eV (1%). But three of those searches ended with another path or site, and had values up to fourfold, or 1.5 eV, apart. RPBE has no dispersion term, so can put a state that dispersion binds, as it does a large adsorbed molecule, far too high. The methods' agreement is therefore also counted without it. A value “on a cluster” is a hybrid's on the slab, corrected to the named method on a cluster that is cut from it, and so isn't independent of that hybrid's."}, {"for": ["hydroxylated MgO(111), with 13.1 bridging OH per nm²", "hydroxylated α-Al₂O₃(0001), with 15.3 bridging OH per nm²"], "about": "Plane-wave PAW DFT on slabs in VASP 6.6.1, with no zero-point terms. A learned potential proposed the structures, r²SCAN+rVV10 converged them, and any other method is a single point on those. This sort of step missed our check against measurements. Against 4 measured apparent activation energies, of silanes with silica's OH and of water with Al–CH₃, with zero-point terms added, r²SCAN+rVV10 was off by 0.27 eV on average (31% of their mean size), and too low in 2. On the same structures the error was 0.26 eV (30%) in HSE06-D3(BJ), 0.28 eV (33%) in rev-vdW-DF2, 0.48 eV (56%) in RPBE. Of 5 differences over 0.3 eV between those cases, r²SCAN+rVV10 had the right sign in 3, and was off by 0.45 eV (55%) on average. One reference was measured in supercritical CO₂, and one is our slope through two measured rates. No barrier of a metal precursor, or on a nitride, was checked. As a rough test of energies, one molecule's ligand exchanges in r²SCAN+rVV10 released this share of a whole cycle's measured heat, which includes the film's condensation: 72% for Al₂O₃. These checks, and any counts of repeated searches, are from calculations in our DFT code, another code. On our DFT code's structures for 81 cases, VASP's barriers and energies differed from that code's by a mean 0.016 eV in r²SCAN+rVV10 (1.4% of their mean size), by 0.009 eV or less in HSE06-D3(BJ) and RPBE (under 1%), and by 0.031 eV in rev-vdW-DF2 (3%). In the 38 quickest of 64 cases that were repeated whole, r²SCAN+rVV10's values differed by a median 0.013 eV (1%). But three of those searches ended with another path or site, and had values up to fourfold, or 1.5 eV, apart. RPBE has no dispersion term, so can put a state that dispersion binds, as it does a large adsorbed molecule, far too high. The methods' agreement is therefore also counted without it."}, {"for": ["α-cristobalite SiO₂(101) with 4.9 single silanols per nm²", "β-Si₃N₄(0001) with 6.0 NH₂ and 6.0 NH per nm²"], "about": "Plane-wave PAW DFT on slabs in VASP 6.6.1, with no zero-point terms. A learned potential proposed the structures, r²SCAN+rVV10 converged them, and any other method is a single point on those. This sort of step missed our check against measurements. Against 4 measured apparent activation energies, of silanes with silica's OH and of water with Al–CH₃, with zero-point terms added, r²SCAN+rVV10 was off by 0.27 eV on average (31% of their mean size), and too low in 2. On the same structures the error was 0.26 eV (30%) in HSE06-D3(BJ), 0.28 eV (33%) in rev-vdW-DF2, 0.48 eV (56%) in RPBE. Of 5 differences over 0.3 eV between those cases, r²SCAN+rVV10 had the right sign in 3, and was off by 0.45 eV (55%) on average. One reference was measured in supercritical CO₂, and one is our slope through two measured rates. No barrier of a metal precursor, or on a nitride, was checked. As a rough test of energies, one molecule's ligand exchanges in r²SCAN+rVV10 released this share of a whole cycle's measured heat, which includes the film's condensation: 72% for Al₂O₃. These checks, and any counts of repeated searches, are from calculations in our DFT code, another code. On our DFT code's structures for 81 cases, VASP's barriers and energies differed from that code's by a mean 0.016 eV in r²SCAN+rVV10 (1.4% of their mean size), by 0.009 eV or less in HSE06-D3(BJ) and RPBE (under 1%), and by 0.031 eV in rev-vdW-DF2 (3%). In the 38 quickest of 64 cases that were repeated whole, r²SCAN+rVV10's values differed by a median 0.013 eV (1%). But three of those searches ended with another path or site, and had values up to fourfold, or 1.5 eV, apart. RPBE has no dispersion term, so can put a state that dispersion binds, as it does a large adsorbed molecule, far too high. The methods' agreement is therefore also counted without it. A value “on a cluster” is a hybrid's on the slab, corrected to the named method on a cluster that is cut from it, and so isn't independent of that hybrid's."}], "members": [{"member": "Si(100)-(2×1), with one H on each dimer atom", "r²SCAN+rVV10": -0.71, "HSE06-D3(BJ)": -0.85, "rev-vdW-DF2": -0.73, "RPBE": 0.49, "ωB97M-V on a cluster": -0.81}, {"member": "hydroxylated MgO(111), with 13.1 bridging OH per nm²", "note": "Its own record lists a doubt. In its adsorbed state a ligand has slipped on its centre. Its adsorbed state lies past the path's highest saddle, and isn't the one in which the gas first binds.", "r²SCAN+rVV10": -1.56, "HSE06-D3(BJ)": -2.03, "rev-vdW-DF2": -1.43, "RPBE": 0.74}, {"member": "hydroxylated α-Al₂O₃(0001), with 15.3 bridging OH per nm²", "note": "In its adsorbed state a ligand has slipped on its centre.", "r²SCAN+rVV10": -1.73, "HSE06-D3(BJ)": -2.01, "rev-vdW-DF2": -1.65, "RPBE": 0.6}, {"member": "α-cristobalite SiO₂(101) with 4.9 single silanols per nm²", "note": "Its own record lists a doubt. In its adsorbed state a ligand has slipped on its centre. Its largest rise ends at a product far above its lowest.", "r²SCAN+rVV10": -1.03, "HSE06-D3(BJ)": -1.09, "rev-vdW-DF2": -0.91, "RPBE": 0.61, "ωB97M-V on a cluster": -1.07}, {"member": "β-Si₃N₄(0001) with 6.0 NH₂ and 6.0 NH per nm²", "note": "Its own record lists a doubt. In its adsorbed state a ligand has slipped on its centre.", "r²SCAN+rVV10": -0.82, "HSE06-D3(BJ)": -0.93, "rev-vdW-DF2": -0.71, "RPBE": 0.7, "ωB97M-V on a cluster": -0.88}], "agreement": {"margin": 0.03, "all methods but RPBE and ωB97M-V on a cluster": {"on_each_member's_sign": {"agree": 5, "disagree": 0}, "on_each_pair's_order": {"agree": 8, "disagree": 0, "too_close_to_tell": 2}}, "all methods": {"on_each_member's_sign": {"agree": 0, "disagree": 5}, "on_each_pair's_order": {"agree": 2, "disagree": 6, "too_close_to_tell": 2}}, "HSE06-D3(BJ) against r²SCAN+rVV10": {"on_each_member's_sign": {"agree": 5, "disagree": 0}, "on_each_pair's_order": {"agree": 9, "disagree": 0, "too_close_to_tell": 1}, "mean_difference": -0.212, "mean_absolute_difference_as_percent_of_the_mean_size": 18.1, "mean_absolute_difference_in_changes_between_members_as_percent_of_their_mean_size": 35.6}, "rev-vdW-DF2 against r²SCAN+rVV10": {"on_each_member's_sign": {"agree": 5, "disagree": 0}, "on_each_pair's_order": {"agree": 9, "disagree": 0, "too_close_to_tell": 1}, "mean_difference": 0.084, "mean_absolute_difference_as_percent_of_the_mean_size": 7.9, "mean_absolute_difference_in_changes_between_members_as_percent_of_their_mean_size": 12.2}, "RPBE against r²SCAN+rVV10": {"on_each_member's_sign": {"agree": 0, "disagree": 5}, "on_each_pair's_order": {"agree": 3, "disagree": 6, "too_close_to_tell": 1}, "mean_difference": 1.8, "mean_absolute_difference_as_percent_of_the_mean_size": 153.7, "mean_absolute_difference_in_changes_between_members_as_percent_of_their_mean_size": 109.4}, "ωB97M-V on a cluster against r²SCAN+rVV10": {"on_each_member's_sign": {"agree": 3, "disagree": 0}, "on_each_pair's_order": {"agree": 3, "disagree": 0}, "mean_difference": -0.0667, "mean_absolute_difference_as_percent_of_the_mean_size": 7.8, "mean_absolute_difference_in_changes_between_members_as_percent_of_their_mean_size": 18.8}}}, {"quantity": "the reaction energy, in eV", "methods_and_checks": [{"for": ["Si(100)-(2×1), with one H on each dimer atom"], "about": "Plane-wave PAW DFT on slabs in VASP 6.6.1, with no zero-point terms. A learned potential proposed the structures, r²SCAN+rVV10 converged them, and any other method is a single point on those. This sort of step hasn't been checked against measurements. Where 17 of our saddles' energies from the gas were set against experiments, mostly for small molecules on silicon and metals, r²SCAN+rVV10 was off by 0.38 eV on average (70% of their mean size), and too low in 16. On the same structures the error was 0.30 eV (55%) in rev-vdW-DF2, 0.28 eV (51%) in RPBE. These checks, and any counts of repeated searches, are from calculations in our DFT code, another code. On our DFT code's structures for 81 cases, VASP's barriers and energies differed from that code's by a mean 0.016 eV in r²SCAN+rVV10 (1.4% of their mean size), by 0.009 eV or less in HSE06-D3(BJ) and RPBE (under 1%), and by 0.031 eV in rev-vdW-DF2 (3%). In the 38 quickest of 64 cases that were repeated whole, r²SCAN+rVV10's values differed by a median 0.013 eV (1%). But three of those searches ended with another path or site, and had values up to fourfold, or 1.5 eV, apart. RPBE has no dispersion term, so can put a state that dispersion binds, as it does a large adsorbed molecule, far too high. The methods' agreement is therefore also counted without it. A value “on a cluster” is a hybrid's on the slab, corrected to the named method on a cluster that is cut from it, and so isn't independent of that hybrid's."}, {"for": ["hydroxylated MgO(111), with 13.1 bridging OH per nm²", "hydroxylated α-Al₂O₃(0001), with 15.3 bridging OH per nm²"], "about": "Plane-wave PAW DFT on slabs in VASP 6.6.1, with no zero-point terms. A learned potential proposed the structures, r²SCAN+rVV10 converged them, and any other method is a single point on those. This sort of step missed our check against measurements. Against 4 measured apparent activation energies, of silanes with silica's OH and of water with Al–CH₃, with zero-point terms added, r²SCAN+rVV10 was off by 0.27 eV on average (31% of their mean size), and too low in 2. On the same structures the error was 0.26 eV (30%) in HSE06-D3(BJ), 0.28 eV (33%) in rev-vdW-DF2, 0.48 eV (56%) in RPBE. Of 5 differences over 0.3 eV between those cases, r²SCAN+rVV10 had the right sign in 3, and was off by 0.45 eV (55%) on average. One reference was measured in supercritical CO₂, and one is our slope through two measured rates. No barrier of a metal precursor, or on a nitride, was checked. As a rough test of energies, one molecule's ligand exchanges in r²SCAN+rVV10 released this share of a whole cycle's measured heat, which includes the film's condensation: 72% for Al₂O₃. These checks, and any counts of repeated searches, are from calculations in our DFT code, another code. On our DFT code's structures for 81 cases, VASP's barriers and energies differed from that code's by a mean 0.016 eV in r²SCAN+rVV10 (1.4% of their mean size), by 0.009 eV or less in HSE06-D3(BJ) and RPBE (under 1%), and by 0.031 eV in rev-vdW-DF2 (3%). In the 38 quickest of 64 cases that were repeated whole, r²SCAN+rVV10's values differed by a median 0.013 eV (1%). But three of those searches ended with another path or site, and had values up to fourfold, or 1.5 eV, apart. RPBE has no dispersion term, so can put a state that dispersion binds, as it does a large adsorbed molecule, far too high. The methods' agreement is therefore also counted without it."}, {"for": ["α-cristobalite SiO₂(101) with 4.9 single silanols per nm²", "β-Si₃N₄(0001) with 6.0 NH₂ and 6.0 NH per nm²"], "about": "Plane-wave PAW DFT on slabs in VASP 6.6.1, with no zero-point terms. A learned potential proposed the structures, r²SCAN+rVV10 converged them, and any other method is a single point on those. This sort of step missed our check against measurements. Against 4 measured apparent activation energies, of silanes with silica's OH and of water with Al–CH₃, with zero-point terms added, r²SCAN+rVV10 was off by 0.27 eV on average (31% of their mean size), and too low in 2. On the same structures the error was 0.26 eV (30%) in HSE06-D3(BJ), 0.28 eV (33%) in rev-vdW-DF2, 0.48 eV (56%) in RPBE. Of 5 differences over 0.3 eV between those cases, r²SCAN+rVV10 had the right sign in 3, and was off by 0.45 eV (55%) on average. One reference was measured in supercritical CO₂, and one is our slope through two measured rates. No barrier of a metal precursor, or on a nitride, was checked. As a rough test of energies, one molecule's ligand exchanges in r²SCAN+rVV10 released this share of a whole cycle's measured heat, which includes the film's condensation: 72% for Al₂O₃. These checks, and any counts of repeated searches, are from calculations in our DFT code, another code. On our DFT code's structures for 81 cases, VASP's barriers and energies differed from that code's by a mean 0.016 eV in r²SCAN+rVV10 (1.4% of their mean size), by 0.009 eV or less in HSE06-D3(BJ) and RPBE (under 1%), and by 0.031 eV in rev-vdW-DF2 (3%). In the 38 quickest of 64 cases that were repeated whole, r²SCAN+rVV10's values differed by a median 0.013 eV (1%). But three of those searches ended with another path or site, and had values up to fourfold, or 1.5 eV, apart. RPBE has no dispersion term, so can put a state that dispersion binds, as it does a large adsorbed molecule, far too high. The methods' agreement is therefore also counted without it. A value “on a cluster” is a hybrid's on the slab, corrected to the named method on a cluster that is cut from it, and so isn't independent of that hybrid's."}], "members": [{"member": "Si(100)-(2×1), with one H on each dimer atom", "r²SCAN+rVV10": 0.58, "HSE06-D3(BJ)": 0.31, "rev-vdW-DF2": 0.4, "RPBE": 0.5, "ωB97M-V on a cluster": 0.45}, {"member": "hydroxylated MgO(111), with 13.1 bridging OH per nm²", "note": "Its own record lists a doubt.", "r²SCAN+rVV10": -0.98, "HSE06-D3(BJ)": -1.28, "rev-vdW-DF2": -0.98, "RPBE": -0.32}, {"member": "hydroxylated α-Al₂O₃(0001), with 15.3 bridging OH per nm²", "note": "In RPBE another of its products lies lower.", "r²SCAN+rVV10": -1.44, "HSE06-D3(BJ)": -1.64, "rev-vdW-DF2": -1.37, "RPBE": -0.52}, {"member": "α-cristobalite SiO₂(101) with 4.9 single silanols per nm²", "note": "Its own record lists a doubt. Its largest rise ends at a product far above its lowest.", "r²SCAN+rVV10": -1.02, "HSE06-D3(BJ)": -1.08, "rev-vdW-DF2": -1.04, "RPBE": -0.56}, {"member": "β-Si₃N₄(0001) with 6.0 NH₂ and 6.0 NH per nm²", "note": "Its own record lists a doubt.", "r²SCAN+rVV10": -0.36, "HSE06-D3(BJ)": -0.56, "rev-vdW-DF2": -0.39, "RPBE": 0.3}], "agreement": {"margin": 0.03, "all methods but RPBE and ωB97M-V on a cluster": {"on_each_member's_sign": {"agree": 5, "disagree": 0}, "on_each_pair's_order": {"agree": 9, "disagree": 1}}, "all methods": {"on_each_member's_sign": {"agree": 4, "disagree": 1}, "on_each_pair's_order": {"agree": 8, "disagree": 2}}, "HSE06-D3(BJ) against r²SCAN+rVV10": {"on_each_member's_sign": {"agree": 5, "disagree": 0}, "on_each_pair's_order": {"agree": 9, "disagree": 1}, "mean_difference": -0.206, "mean_absolute_difference_as_percent_of_the_mean_size": 23.5, "mean_absolute_difference_in_changes_between_members_as_percent_of_their_mean_size": 11.7}, "rev-vdW-DF2 against r²SCAN+rVV10": {"on_each_member's_sign": {"agree": 5, "disagree": 0}, "on_each_pair's_order": {"agree": 10, "disagree": 0}, "mean_difference": -0.032, "mean_absolute_difference_as_percent_of_the_mean_size": 6.8, "mean_absolute_difference_in_changes_between_members_as_percent_of_their_mean_size": 11.3}, "RPBE against r²SCAN+rVV10": {"on_each_member's_sign": {"agree": 4, "disagree": 1}, "on_each_pair's_order": {"agree": 9, "disagree": 1}, "mean_difference": 0.524, "mean_absolute_difference_as_percent_of_the_mean_size": 63.5, "mean_absolute_difference_in_changes_between_members_as_percent_of_their_mean_size": 46.8}}}]}